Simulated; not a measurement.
{"formula": "Sr4IrGa3", "space_group": "Pmm2", "property": "Bader charges", "method": {"name": "r²SCAN, with Bader's analysis of the density", "program": "our DFT code", "known_error": "In our tests on over 100 crystals, our DFT code's and VASP's mean charges of an element differed by 0.01 e in the median, and by about 0.3 e at most, in perchlorates, where our DFT code's match a calculation with all the electrons."}, "notes": ["Sites are numbered by element in the order of the structure's list, and are given only where an element's atoms differ by 0.05 e or more.", "A Bader charge is not an oxidation state: in a salt it's usually smaller, and in an alloy it also counts how the atoms share the space.", "Our own script averages the atoms' charges, and gives any maximum of the density on a bond between two like atoms of a non-metal or metalloid to those atoms.", "Electrons between the atoms, as in an electride, count as an atom's unless the density has a maximum there.", "The values leave out spin–orbit coupling."], "values": {"mean_charges_e": {"Sr": 1.28, "Ir": -1.93, "Ga": -1.06}, "charges_of_unlike_sites_e": {"Ga1": -1.26, "Ga2": -0.68, "Ga3": -1.26}, "mean_basin_volumes_Å3": {"Sr": 22.8, "Ir": 39.8, "Ga": 35.4}}, "structure": {"cell": {"a": 4.381, "b": 4.707, "c": 11.506}, "sites": [["Sr", "1a", 0, 0, 0], ["Sr", "1b", 0, 0.5, 0.4751], ["Sr", "1c", 0.5, 0, 0.7043], ["Sr", "1d", 0.5, 0.5, 0.202], ["Ir", "1a", 0, 0, 0.2945], ["Ga", "1b", 0, 0.5, 0.7886], ["Ga", "1c", 0.5, 0, 0.3928], ["Ga", "1d", 0.5, 0.5, 0.9059]], "relaxed_in": "r²SCAN", "starting_structure": "a calculated one from the Alexandria database"}, "ground_state": {"method": "r²SCAN", "program": "our DFT code", "energy_above_hull_meV_per_atom": 36, "magnetic_order": "none"}, "run_times": {"this_property": ["Our DFT code, r²SCAN single point with Bader charges (8 atoms, 384 k-points): 41 s on 4 vCPUs (AMD EPYC)."]}}